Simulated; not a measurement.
{"formula": "CaPdAl", "space_group": "Imma", "property": "Bader charges", "method": {"name": "r²SCAN, with Bader's analysis of the density", "program": "our DFT code", "known_error": "In our tests on over 100 crystals, our DFT code's and VASP's mean charges of an element differed by 0.01 e in the median, and by about 0.3 e at most, in perchlorates, where our DFT code's match a calculation with all the electrons."}, "notes": ["A Bader charge is not an oxidation state: in a salt it's usually smaller, and in an alloy it also counts how the atoms share the space.", "Our own script averages the atoms' charges, and gives any maximum of the density on a bond between two like atoms of a non-metal or metalloid to those atoms.", "Electrons between the atoms, as in an electride, count as an atom's unless the density has a maximum there."], "structure": {"cell": {"a": 5.452, "b": 5.703, "c": 7.462}, "sites": [["Ca", "4e", 0, 0.25, 0.632], ["Pd", "4a", 0, 0, 0], ["Al", "4c", 0.25, 0.25, 0.25]], "relaxed_in": "r²SCAN", "starting_structure": "a calculated one from the Alexandria database"}, "values": {"mean_charges_e": {"Ca": 1.32, "Pd": -1.63, "Al": 0.31}, "mean_basin_volumes_Å3": {"Ca": 13.7, "Pd": 27.0, "Al": 17.3}}, "ground_state": {"method": "r²SCAN", "program": "our DFT code", "energy_above_hull_meV_per_atom": 36, "magnetic_order": "none"}, "notes_on_the_results": {"notes": ["The remaining notes are on the crystal's structure and ground state.", "The crystal lies 36 meV per atom above another structure of this formula, one from the Materials Project in space group Pbcm."]}, "run_times": {"this_property": ["Our DFT code, r²SCAN single point with Bader charges (6 atoms, 9×9×9 k-mesh): 30 s on 4 vCPUs (Intel Xeon)."]}}